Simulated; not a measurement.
{"formula": "BaWF6", "space_group": "C2/m", "property": "Bader charges", "method": {"name": "r²SCAN+U (U = 3 eV on W), with Bader's analysis of the density", "program": "our DFT code", "known_error": "In our tests on over 100 crystals, our DFT code's and VASP's mean charges of an element differed by 0.01 e in the median, and by about 0.3 e at most, in perchlorates, where our DFT code's match a calculation with all the electrons."}, "notes": ["A Bader charge is not an oxidation state: in a salt it's usually smaller, and in an alloy it also counts how the atoms share the space.", "Our own script averages the atoms' charges, and gives any maximum of the density on a bond between two like atoms of a non-metal or metalloid to those atoms.", "The values leave out spin–orbit coupling.", "The remaining notes are on the crystal's structure and ground state.", "The gap in r²SCAN+U may be too narrow, but a U on Mo or W can also open a gap in a crystal that is really a metal.", "The magnetic orders were compared without spin–orbit coupling, which is strong on W, and can change which is lowest.", "r²SCAN+U can choose the wrong magnetic order, or give one to a crystal that really has none.", "With a U, an order of the d orbitals can distort a crystal far more than it really does."], "caution": "The crystal's structure or ground state is in some doubt; see the notes after the results.", "structure": {"cell": {"a": 6.744, "b": 7.621, "c": 4.789, "beta": 101.02}, "sites": [["Ba", "2a", 0, 0, 0], ["W", "2d", 0, 0.5, 0.5], ["F", "4i", 0.2111, 0, 0.5643], ["F", "8j", 0.1077, 0.3231, 0.7836]], "relaxed_in": "r²SCAN+U (U = 3 eV on W)", "starting_structure": "a calculated one, made by putting other elements into a structure from the Materials Project or the Crystallography Open Database and relaxing it with the learned potential PET-OMat"}, "values": {"mean_charges_e": {"Ba": 1.79, "W": 2.74, "F": -0.75}, "mean_basin_volumes_Å3": {"Ba": 23.3, "W": 11.6, "F": 14.3}}, "ground_state": {"method": "r²SCAN+U", "program": "our DFT code", "energy_above_hull_meV_per_atom": 0, "magnetic_order": "ferromagnetic", "kind_of_order_is_decided_in_this_method": false}, "notes_on_the_results": {"notes": ["The remaining notes are on the crystal's structure and ground state.", "The crystal's relaxation began in space group R-3m with 8 atoms in the primitive cell, and didn't keep that symmetry.", "Learned potentials relaxed some other structures of this formula and put them higher, and DFT didn't calculate them, so one may still be lower.", "The lowest calculated mixture of competing phases rests on the fitted energy of W, with which that metal's compounds are usually off by 0.1 eV for each of its atoms, and seldom by over 0.3. Alloys and other metal-rich compounds of W are left out in r²SCAN+U, and one of them might lower the mixture.", "The magnetic order is undecided, since the lowest states are too close to rank with confidence.", "The gap depends on the order: in r²SCAN+U and on the same k-points, another state, with opposed spins and no net moment, has a gap that is 0.05 eV wider."]}, "run_times": {"this_property": ["Our DFT code, r²SCAN+U single point with Bader charges (8 atoms, 360 k-points, spin-polarised): 23 s on 16 vCPUs (AMD EPYC)."]}}